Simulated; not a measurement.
{"formula": "GaTe", "space_group": "C2/m", "property": "lattice thermal conductivity", "of": {"temperature_K": 300}, "method": {"name": "the phonons' Boltzmann equation by relaxation times, with three-phonon and isotope scattering, and wave-like tunnelling between branches, on forces from r²SCAN+rVV10", "program": "The DFT code and phono3py 4.13, with our own scripts for the force constants", "known_error": "In our tests near 300 K, some in PBEsol, crystals that were too anharmonic for this method or had imaginary modes came out at 0.3 to 4 times the measured value."}, "notes": ["Wavevectors q are in the reciprocal axes of the conventional cell.", "The values leave out spin–orbit coupling.", "The remaining notes are on the crystal's structure and ground state.", "A crystal with this formula and space group has been made, but this one began from another, predicted structure, and needn't have the same arrangement of atoms."], "caution": "Some of these results are doubtful; see the notes after them.", "values": {"conductivity_W_per_m_K": null}, "structure": {"cell": {"a": 10.251, "b": 4.079, "c": 6.315, "beta": 103.07}, "sites": [["Ga", "4i", 0.1083, 0, 0.4527], ["Te", "4i", 0.3303, 0, 0.7817]], "relaxed_in": "r²SCAN+rVV10", "starting_structure": "a calculated one from the Alexandria database"}, "ground_state": {"method": "r²SCAN+rVV10", "program": "dft", "energy_above_hull_meV_per_atom": 88, "magnetic_order": "none"}, "notes_on_the_results": {"notes": ["The conductivity isn't settled, since the fitted force constants give imaginary phonons, among them one of 18i cm⁻¹ at q = (2/3, 0, 1/3) (in the Brillouin zone of C2/m), with 69% of its kinetic energy on Te and 31% on Ga, so the crystal may be unstable at 0 K in this method, though the error from the fit or the k-points can be as large in a soft mode.", "With the imaginary modes simply left out, phono3py gives 2.8 W/(m K) at 300 K, as a mean over directions, with principal values from 0.71 to 4.1. That is by relaxation times and tunnelling, and without four-phonon scattering. It may be far off, and counts as no value. In our test in DFT, five real crystals with modes of up to 110i cm⁻¹ came out at 0.3 to 1.9 times their measured conductivities.", "Its harmonic spectrum, by frozen waves, leaves it unsettled whether any mode is imaginary. The lowest came out at 19i cm⁻¹ at q = (2/3, 0, 1/3).", "The remaining notes are on the crystal's structure and ground state.", "The crystal lies 88 meV per atom above another structure of this formula, a measured one (COD 2107252) in space group C2/m too but with its atoms arranged differently.", "In r²SCAN+rVV10, a gap as narrow as this crystal's is often half the real one, or less."]}, "run_times": {"this_property": ["Drawing of randomly displaced supercells: 1 s on 4 vCPUs (AMD EPYC).", "r²SCAN+rVV10 single point, 196 runs: from 6 s (16 atoms, 36 k-points) to 67 s (32 atoms, 3×3×3 k-mesh) on 16 vCPUs, summing to 55 min.", "phono3py, harmonic phonons, after a fit of force constants to given forces (4 atoms, 3,822 q-points): 17 s on 16 vCPUs (AMD EPYC).", "phono3py, phonon Boltzmann transport by relaxation times with three-phonon scattering, after a fit of force constants to given forces (4 atoms, 3,822 q-points): 4.7 min on 16 vCPUs (AMD EPYC).", "Together these used 16 vCPU-hours."]}}